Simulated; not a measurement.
{"formula": "TaFe3B2", "space_group": "P6/mmm", "property": "plasma frequency and Fermi velocity", "method": {"name": "r²SCAN", "program": "The DFT code and BoltzTraP2 26.3.1", "known_error": "In our tests on 28 metals, its plasma frequencies missed the measured ones by 13% in the median and were mostly too high, most of all in the magnets Fe and FeSn, at 1.7 and 2.6 times the measured."}, "notes": ["BoltzTraP2 interpolated the bands from 144 irreducible k-points. The sums over the Fermi surface are at 300 K, without spin–orbit coupling. The plasma frequency is Drude's, unscreened. All electrons are taken to have one mean free path λ, which isn't calculated. Correlations that make electrons heavier are left out.", "These are the figures of the magnetic order that is given, and can change much with that order.", "The remaining notes are on the crystal's structure and ground state.", "r²SCAN puts the magnetic metals Cr, Fe and Co too low in energy beside many of their compounds, so one that has been made can seem unstable, most of all where that element is among its competing phases.", "r²SCAN can give a metal moments that are too large, or that the real one lacks, and can choose the wrong order."], "caution": "The crystal's structure or ground state is in some doubt; see the notes after the results.", "values": {"plasma_frequency_eV": 3.15, "rms_fermi_velocity_1e5_m_per_s": 3.09, "resistivity_times_mean_free_path_1e-16_ohm_m2": 16.2, "lowest_plasma_frequency_eV": 2.95, "highest_plasma_frequency_eV": 3.52, "resistivity_times_mean_free_path_along_best_axis_1e-16_ohm_m2": 14.4, "resistivity_times_mean_free_path_along_worst_axis_1e-16_ohm_m2": 17.2}, "structure": {"cell": {"a": 4.696, "c": 3.209}, "sites": [["Ta", "1a", 0, 0, 0], ["Fe", "3g", 0.5, 0, 0.5], ["B", "2c", "1/3", "2/3", 0]], "relaxed_in": "r²SCAN", "starting_structure": "a calculated one from the Alexandria database"}, "ground_state": {"method": "r²SCAN", "program": "dft", "energy_above_hull_meV_per_atom": 248, "magnetic_order": "antiferromagnetic", "kind_of_order_is_decided_in_this_method": false}, "notes_on_the_results": {"notes": ["The plasma frequency is 2.95 eV in the ab plane and 3.52 along c, with a root mean square of 3.15. On their own k-mesh, these sums have 0.41 states per eV and atom at the Fermi level.", "The resistivity times λ is 17.2 × 10⁻¹⁶ Ω m² in the ab plane and 14.4 along c, with a harmonic mean of 16.2.", "The remaining notes are on the crystal's structure and ground state.", "The crystal's relaxation moved far from the starting structure.", "The magnetic order is undecided, since the lowest states are too close to rank with confidence."]}, "run_times": {"this_property": ["r²SCAN single point with band energies, 3 runs (12 atoms, 900 k-points, spin-polarised): from 7 s (bands at 70 k-points) to 26 s (bands at 144 k-points) on 16 vCPUs (AMD EPYC), summing to 48 s.", "BoltzTraP2, band interpolation and Boltzmann transport, 2 runs (12 atoms, 14 bands): 5 s (144 irreducible k-points) and 6 s (70 irreducible k-points) on 4 vCPUs (AMD EPYC).", "Together these used 14 vCPU-minutes."]}}